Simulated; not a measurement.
{"series": "O going under RuAl(100)", "what_changes": "the coverage", "about": "These values are gathered from the members' own records, and the series may have further members that aren't given here. A pair of members is compared in the methods that have both. The methods disagree on it if two put it in opposite orders, each by more than any stated margin, and it's otherwise too close to tell if one is within that margin. Signs are counted likewise. A percentage is null where the mean size is within the margin. Agreement between methods doesn't show that they're right.", "quantities": [{"quantity": "the shallow state's energy over that on the face, in eV", "methods_and_checks": ["Plane-wave PAW DFT in VASP 6.6.1, with its usual datasets at 450 eV. rev-vdW-DF2 made the structures, from the proposals of the learned potential PET-MAD. RPBE, BEEF-vdW and r²SCAN+rVV10 are single points on those, with all lengths scaled to each one's own lattice. The face is an ideal one, in a small cell with no other defect, and energies are electronic unless they say otherwise. The shallow zone is the first 2 to 3 Å under the face, and the deep one the next as many. The values are for one atom going under, while any others stay on the face. Our check against measurements, mostly quoted ones, had only lone atoms in pure metals, with no halogen and only two on a lattice site. It added the interstitials' zero-point energies. For the deepest H's energy against the enthalpy of solution in the bulk, in 14 cases (H), rev-vdW-DF2 was off by a mean 0.11 eV (24% of their mean size), and by 21% in the changes between them, which met our mark. The first figure is 42% in RPBE, 52% in BEEF-vdW and 23% in r²SCAN+rVV10. For the face's state against the deepest, beside the enthalpy of segregation, in 15 cases (C, S, Si and H), rev-vdW-DF2 was off by a mean 0.29 eV (23% of their mean size), and by 56% in the changes between them, which missed our mark. The first figure is 25% in RPBE, 25% in BEEF-vdW and 30% in r²SCAN+rVV10. Those on a lattice site were off by 0.70 eV (50%) and 0.75 eV (79%), against measurements that we had marked beforehand as weak. For the barriers against measured ones, most of which are of diffusion in the bulk and were set beside the inner hop's, in 15 cases (C, H, N and O), rev-vdW-DF2 was off by a mean 0.24 eV (18% of their mean size), and by 34% in the changes between them, which missed our mark. The first figure is 17% in RPBE, 19% in BEEF-vdW and 19% in r²SCAN+rVV10."], "members": [{"member": "1.4 on each nm²", "rev-vdW-DF2": 3.62, "RPBE": 3.91, "BEEF-vdW": 3.92, "r²SCAN+rVV10": 3.78}, {"member": "5.6 on each nm²", "note": "The shallow state isn't the lowest that was found. A structure with a further guest on another site lies 0.08 eV lower, in rev-vdW-DF2 on the structures' mesh, and such structures weren't sought for themselves. The top before the shallow state is mainly a motion of other atoms than the one that goes in, so its prefactors are rough. The top before the deep state has a minimum on its outer side that lies 0.08 eV under that side's state, so the barrier from there is that much higher.", "rev-vdW-DF2": 2.86, "RPBE": 2.92, "BEEF-vdW": 3.01, "r²SCAN+rVV10": 3.13}, {"member": "9.8 on each nm²", "note": "The layer has rebuilt the face, with one of the film's atoms 1.9 Å off its clean site. The film's sites are counted from that form, and other such forms may be lower. The shallow state isn't the lowest that was found. A structure with one of the film's atoms moved by over 1.5 Å lies 0.65 eV lower, in rev-vdW-DF2 on the structures' mesh, and such structures weren't sought for themselves. The top before the shallow state has a whole plane of the film shifted sideways by 0.5 Å, so its energy may depend on the slab's size. The top before the shallow state has a minimum on its inner side that lies 0.08 eV under that side's state, so the barrier from there is that much higher. The top before the shallow state is mainly a motion of other atoms than the one that goes in, so its prefactors are rough."}]}, {"quantity": "the deep state's energy over that on the face, in eV", "methods_and_checks": ["Plane-wave PAW DFT in VASP 6.6.1, with its usual datasets at 450 eV. rev-vdW-DF2 made the structures, from the proposals of the learned potential PET-MAD. RPBE, BEEF-vdW and r²SCAN+rVV10 are single points on those, with all lengths scaled to each one's own lattice. The face is an ideal one, in a small cell with no other defect, and energies are electronic unless they say otherwise. The shallow zone is the first 2 to 3 Å under the face, and the deep one the next as many. The values are for one atom going under, while any others stay on the face. Our check against measurements, mostly quoted ones, had only lone atoms in pure metals, with no halogen and only two on a lattice site. It added the interstitials' zero-point energies. For the deepest H's energy against the enthalpy of solution in the bulk, in 14 cases (H), rev-vdW-DF2 was off by a mean 0.11 eV (24% of their mean size), and by 21% in the changes between them, which met our mark. The first figure is 42% in RPBE, 52% in BEEF-vdW and 23% in r²SCAN+rVV10. For the face's state against the deepest, beside the enthalpy of segregation, in 15 cases (C, S, Si and H), rev-vdW-DF2 was off by a mean 0.29 eV (23% of their mean size), and by 56% in the changes between them, which missed our mark. The first figure is 25% in RPBE, 25% in BEEF-vdW and 30% in r²SCAN+rVV10. Those on a lattice site were off by 0.70 eV (50%) and 0.75 eV (79%), against measurements that we had marked beforehand as weak. For the barriers against measured ones, most of which are of diffusion in the bulk and were set beside the inner hop's, in 15 cases (C, H, N and O), rev-vdW-DF2 was off by a mean 0.24 eV (18% of their mean size), and by 34% in the changes between them, which missed our mark. The first figure is 17% in RPBE, 19% in BEEF-vdW and 19% in r²SCAN+rVV10."], "members": [{"member": "1.4 on each nm²", "rev-vdW-DF2": 2.73, "RPBE": 2.98, "BEEF-vdW": 2.98, "r²SCAN+rVV10": 2.61}, {"member": "5.6 on each nm²", "note": "The shallow state isn't the lowest that was found. A structure with a further guest on another site lies 0.08 eV lower, in rev-vdW-DF2 on the structures' mesh, and such structures weren't sought for themselves. The top before the shallow state is mainly a motion of other atoms than the one that goes in, so its prefactors are rough. The top before the deep state has a minimum on its outer side that lies 0.08 eV under that side's state, so the barrier from there is that much higher.", "rev-vdW-DF2": 2.7, "RPBE": 2.74, "BEEF-vdW": 2.76, "r²SCAN+rVV10": 2.83}, {"member": "9.8 on each nm²", "note": "The layer has rebuilt the face, with one of the film's atoms 1.9 Å off its clean site. The film's sites are counted from that form, and other such forms may be lower. The shallow state isn't the lowest that was found. A structure with one of the film's atoms moved by over 1.5 Å lies 0.65 eV lower, in rev-vdW-DF2 on the structures' mesh, and such structures weren't sought for themselves. The top before the shallow state has a whole plane of the film shifted sideways by 0.5 Å, so its energy may depend on the slab's size. The top before the shallow state has a minimum on its inner side that lies 0.08 eV under that side's state, so the barrier from there is that much higher. The top before the shallow state is mainly a motion of other atoms than the one that goes in, so its prefactors are rough.", "rev-vdW-DF2": 2.62, "RPBE": 2.67, "BEEF-vdW": 2.74, "r²SCAN+rVV10": 2.68}], "agreement": {"margin": 0.05, "all methods": {"on_each_member's_sign": {"agree": 3, "disagree": 0}, "on_each_pair's_order": {"agree": 0, "disagree": 2, "too_close_to_tell": 1}}, "RPBE against rev-vdW-DF2": {"on_each_member's_sign": {"agree": 3, "disagree": 0}, "on_each_pair's_order": {"agree": 2, "disagree": 0, "too_close_to_tell": 1}, "mean_difference": 0.113, "mean_absolute_difference_as_percent_of_the_mean_size": 4.2, "mean_absolute_difference_in_changes_between_members_as_percent_of_their_mean_size": 190.9}, "BEEF-vdW against rev-vdW-DF2": {"on_each_member's_sign": {"agree": 3, "disagree": 0}, "on_each_pair's_order": {"agree": 1, "disagree": 0, "too_close_to_tell": 2}, "mean_difference": 0.143, "mean_absolute_difference_as_percent_of_the_mean_size": 5.3, "mean_absolute_difference_in_changes_between_members_as_percent_of_their_mean_size": 172.7}, "r²SCAN+rVV10 against rev-vdW-DF2": {"on_each_member's_sign": {"agree": 3, "disagree": 0}, "on_each_pair's_order": {"agree": 1, "disagree": 1, "too_close_to_tell": 1}, "mean_difference": 0.0233, "mean_absolute_difference_as_percent_of_the_mean_size": 3.9, "mean_absolute_difference_in_changes_between_members_as_percent_of_their_mean_size": 227.3}}}, {"quantity": "the barrier from the face to the shallow state, in eV", "methods_and_checks": ["Plane-wave PAW DFT in VASP 6.6.1, with its usual datasets at 450 eV. rev-vdW-DF2 made the structures, from the proposals of the learned potential PET-MAD. RPBE, BEEF-vdW and r²SCAN+rVV10 are single points on those, with all lengths scaled to each one's own lattice. The face is an ideal one, in a small cell with no other defect, and energies are electronic unless they say otherwise. The shallow zone is the first 2 to 3 Å under the face, and the deep one the next as many. The values are for one atom going under, while any others stay on the face. Our check against measurements, mostly quoted ones, had only lone atoms in pure metals, with no halogen and only two on a lattice site. It added the interstitials' zero-point energies. For the deepest H's energy against the enthalpy of solution in the bulk, in 14 cases (H), rev-vdW-DF2 was off by a mean 0.11 eV (24% of their mean size), and by 21% in the changes between them, which met our mark. The first figure is 42% in RPBE, 52% in BEEF-vdW and 23% in r²SCAN+rVV10. For the face's state against the deepest, beside the enthalpy of segregation, in 15 cases (C, S, Si and H), rev-vdW-DF2 was off by a mean 0.29 eV (23% of their mean size), and by 56% in the changes between them, which missed our mark. The first figure is 25% in RPBE, 25% in BEEF-vdW and 30% in r²SCAN+rVV10. Those on a lattice site were off by 0.70 eV (50%) and 0.75 eV (79%), against measurements that we had marked beforehand as weak. For the barriers against measured ones, most of which are of diffusion in the bulk and were set beside the inner hop's, in 15 cases (C, H, N and O), rev-vdW-DF2 was off by a mean 0.24 eV (18% of their mean size), and by 34% in the changes between them, which missed our mark. The first figure is 17% in RPBE, 19% in BEEF-vdW and 19% in r²SCAN+rVV10."], "members": [{"member": "1.4 on each nm²", "rev-vdW-DF2": 3.94, "RPBE": 4.21, "BEEF-vdW": 4.17, "r²SCAN+rVV10": 4.26}, {"member": "5.6 on each nm²", "note": "The shallow state isn't the lowest that was found. A structure with a further guest on another site lies 0.08 eV lower, in rev-vdW-DF2 on the structures' mesh, and such structures weren't sought for themselves. The top before the shallow state is mainly a motion of other atoms than the one that goes in, so its prefactors are rough. The top before the deep state has a minimum on its outer side that lies 0.08 eV under that side's state, so the barrier from there is that much higher.", "rev-vdW-DF2": 3.05, "RPBE": 3.19, "BEEF-vdW": 3.23, "r²SCAN+rVV10": 3.4}, {"member": "9.8 on each nm²", "note": "The layer has rebuilt the face, with one of the film's atoms 1.9 Å off its clean site. The film's sites are counted from that form, and other such forms may be lower. The shallow state isn't the lowest that was found. A structure with one of the film's atoms moved by over 1.5 Å lies 0.65 eV lower, in rev-vdW-DF2 on the structures' mesh, and such structures weren't sought for themselves. The top before the shallow state has a whole plane of the film shifted sideways by 0.5 Å, so its energy may depend on the slab's size. The top before the shallow state has a minimum on its inner side that lies 0.08 eV under that side's state, so the barrier from there is that much higher. The top before the shallow state is mainly a motion of other atoms than the one that goes in, so its prefactors are rough."}]}]}